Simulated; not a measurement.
{"step": "HCHO* → HCO* + H*", "covered_by": "(MeCp)*, 3 in the cell, or 1.9 a nm²", "abbreviations": {"MeCp": "methylcyclopentadienyl, C6H7"}, "face": "Ru(0001)", "about": "Part of a network of reactions for the thermal atomic layer deposition of Ru on itself. The slab was cut from the crystal at rev-vdW-DF2's lattice (a = 2.711, c = 4.276 Å), and is 6.4 Å thick, with its lowest 50% of atoms held. In rev-vdW-DF2's tests of this slab with Cl, CO and an adatom, a finer k-mesh than the energies' moved an energy of adsorption by up to 0.01 eV (0.5%), a wider cell (where the site was the same) by 0.01 eV (0.6%), and more held layers by 0.07 eV (3.3%), where the percentages are of those energies' mean size.", "method": "Plane-wave PAW DFT in our DFT code. rev-vdW-DF2 made the structures and vibrations, from starts that learned potentials proposed, and r²SCAN+rVV10, optB88-vdW and RPBE are single points on those structures. optB88-vdW is close kin to rev-vdW-DF2, so their agreement shows little. RPBE has no dispersion, so it binds large fragments too weakly, to the slab and to each other. A star marks what is adsorbed. Energies are electronic, with no zero-point energy unless they say so. PET-MAD ran with D3 dispersion. The slab is Ru100, with its lowest 50 atoms held, in a cell of 1.59 nm² by 25 Å, with a dipole correction. Its k-mesh is 2×2 shifted for structures and 3×3 shifted for energies, which are extrapolated from a Gaussian smearing of 0.2 eV. Each energy had a search for lower electronic states. rev-vdW-DF2's also tested for a magnet, and the other methods have spin only where it found one. In a bond or a structure the slab's atoms are marked (s) and the layer's (l), and z is from the slab's highest atom under the layer alone. Atoms count as bonded within 1.22 times the sum of their covalent radii plus 0.1 Å, and hollows of different stacking aren't told apart. Wavenumbers are with the slab held still, so by the reduced mass the stretch of a bond to one of its atoms is too low, by up to about half where that atom is much the lighter. The layer is held still too, so the stretch of a heavy atom's bond to one of its light atoms can be several times too low. The layer's copies are spectators, and whatever the equation names is added to them. Every structure has that same count, which stay whole on the slab but are arranged anew, and its energy is taken against the layer alone, as its own search arranged it, which needn't be the lowest way. What is added can squeeze the spectators into the rest of a small cell, which can cost more than on a wide face at this coverage. Only a metal atom that is added, bare or in a complex, may bond to spectators, and not if one of its ligands is their like. Any other bond to one counts as another species, and so as another step. Whether such a layer would form, or last at a process's temperature, isn't tested here. Each reactant and product is at its lowest found, in a cell of its own with the whole layer.", "the_layer_alone_in_rev-vdW-DF2": {"copies_by_their_bonds": {"C to 1 Ru (×5)": 2, "C to 1 Ru (×4); C to 2 Ru": 1}}, "search": "The learned potential PET-MAD began 18 scans and 40 guesses with the bonds half made, tried tops in 64 further arrangements of the spectators, and refined the lowest. DFT tried 3 of its lowest paths, and a lower one may exist. Moves between sites, of the spectators too, are taken to be faster than the step.", "known_errors": ["Against 15 barriers of small molecules on Ru, Rh, Ir and NiAl, derived from measurements (three are those of functionals that match molecular beams, one of them RPBE), the mean absolute error was 0.41 eV (46% of the mean size) in rev-vdW-DF2, 0.50 (55%) in r²SCAN+rVV10, 0.35 (39%) in optB88-vdW and 0.16 (18%) in RPBE. On average rev-vdW-DF2 put the 7 from the gas 0.56 eV (77%) too low, the 5 splittings on the surface 0.29 eV (31%) too low and the 3 recombinations 0.28 eV (22%) too high. In rev-vdW-DF2, 29 differences between them of over 0.2 eV (0.87 on average) were 58% off, and 86% had the right sign. So rev-vdW-DF2 missed our pass mark (0.2 eV and 25%, with differences under 50% off and 85% right in sign). RPBE met it. Trends between faces are barely tested. No measured case had a halogen, a precursor or a large ligand, or was on Mo or a silicide.", "That check is of clean faces. Among spectators only two values were checked, water's binding among O on Ru and CO's barrier to burning among O on Rh (with 0.44 of a layer, against the measured 0.5), and the mean absolute error was 0.18 eV (20% of the mean size) in rev-vdW-DF2, 0.33 (37%) in r²SCAN+rVV10, 0.18 (21%) in optB88-vdW and 0.27 (30%) in RPBE. These are too few for a pass.", "A lower arrangement may exist. A fragment that is no step's reactant has seldom had such a start.", "Of 161 random states and tops on covered faces, a search twice as long from another seed found one lower by over 0.1 eV for 29 (18%), by 1.12 eV at most, and only a higher one for 25. It found one for 1 of the 2 that had none.", "In 14 random cases with no spin in the narrower cells, VASP's r²SCAN+rVV10 gave the saddles' heights over their two ends within 0.008 eV of this program's on average (1.0% of their mean size), and 0.04 eV at worst."], "outcome": "The top is a saddle that was converged on DFT's forces, with a negative curvature along its mode. DFT relaxations from its two sides gave the structures before and after it. Those could stop at 0.05 eV/Å, so either may be a shelf and no true minimum.", "top_above_the_reactants_eV": {"covered": {"rev-vdW-DF2": 0.14, "r²SCAN+rVV10": 0.19, "optB88-vdW": 0.13, "RPBE": 0.04, "range": "0.15 eV, 120% of their mean size (0.06 eV without RPBE)"}, "clean": {"rev-vdW-DF2": 0.13, "r²SCAN+rVV10": 0.1, "optB88-vdW": 0.21, "RPBE": 0.14}}, "top_above_the_free_molecule_eV": {"covered": {"rev-vdW-DF2": -1.3, "r²SCAN+rVV10": -1.52, "optB88-vdW": -1.22, "RPBE": -0.47, "range": "1.05 eV, 93% of their mean size (0.30 eV without RPBE)", "signs": "agree"}, "clean": {"rev-vdW-DF2": -1.27, "r²SCAN+rVV10": -1.51, "optB88-vdW": -1.15, "RPBE": -0.45}}, "top_above_the_products_eV": {"covered": {"rev-vdW-DF2": 0.66, "r²SCAN+rVV10": 0.7, "optB88-vdW": 0.65, "RPBE": 0.55, "range": "0.15 eV, 23% of their mean size (0.05 eV without RPBE)"}}, "reaction_energy_eV": {"covered": {"rev-vdW-DF2": -0.51, "r²SCAN+rVV10": -0.51, "optB88-vdW": -0.52, "RPBE": -0.5, "range": "0.02 eV, 4% of their mean size (0.01 eV without RPBE)", "signs": "agree"}}, "rise_of_the_top_from_the_clean_face_eV": {"rev-vdW-DF2": -0.03, "r²SCAN+rVV10": -0.01, "optB88-vdW": -0.07, "RPBE": -0.03, "range": "0.06 eV, of values near zero (0.06 eV without RPBE)", "signs": "too near zero to tell"}, "rates": {"about": "By transition-state theory, at kT/h over the highest in free energy of the top and the two sides, with no tunnelling, diffusion or count of equivalent paths. Where two fragments meet, a constant is per site, and is to be multiplied by both coverages. The adsorbate's atoms vibrate harmonically on a rigid slab, with imaginary modes and those under 50 cm⁻¹ raised to that, which understates the entropy of what is loosely bound. They leave out the layer's own vibrations and the entropy of its arrangements.", "°C": [200, 300, 400], "forward": {"rev-vdW-DF2_zero_point_change_to_the_top_eV": -0.06, "rev-vdW-DF2_prefactor_over_the_top_at_300_°C_per_s": "4.3e+12", "log10_rate_constant_per_s": {"rev-vdW-DF2": [11.7, 11.9, 12.1], "r²SCAN+rVV10": [11.2, 11.5, 11.7], "optB88-vdW": [11.9, 12.1, 12.2], "RPBE": [12.8, 12.8, 12.8], "range": [1.6, 1.3, 1.1], "range_without_RPBE": [0.7, 0.6, 0.5]}}, "backward": {"rev-vdW-DF2_zero_point_change_to_the_top_eV": -0.01, "rev-vdW-DF2_prefactor_over_the_top_at_300_°C_per_s": "4.6e+12", "log10_rate_constant_per_s": {"rev-vdW-DF2": [5.7, 6.9, 7.8], "r²SCAN+rVV10": [5.2, 6.5, 7.5], "optB88-vdW": [5.8, 7.0, 7.9], "RPBE": [6.9, 7.9, 8.7], "range": [1.7, 1.4, 1.2], "range_without_RPBE": [0.6, 0.5, 0.4]}}, "from_the_gas": {"about": "Of an ideal gas that is trapped at every collision, and then either leaves or takes this step, on 15 sites a nm². It assumes a free way to where the path begins, which may be a ready hole in the layer, so the real chance may be orders of magnitude lower.", "collisions_per_site_and_s_at_10_Pa": [15000.0, 13000.0, 12000.0], "log10_chance_per_collision_if_the_way_in_is_free": {"rev-vdW-DF2": [0.0, 0.0, 0.0], "r²SCAN+rVV10": [0.0, 0.0, 0.0], "optB88-vdW": [0.0, 0.0, 0.0], "RPBE": [0.0, -0.1, -0.3], "range": [0.0, 0.1, 0.3], "range_without_RPBE": [0.0, 0.0, 0.0]}}}, "in_rev-vdW-DF2": {"apart": {"HCHO*": "C to 3 Ru; O to 1 Ru", "HCO*": "C to 1 Ru; O to 1 Ru", "H*": "H to 3 Ru"}, "along_the_path": {"before": {"eV_against_the_top_on_the_structures_mesh": -0.11, "parting_C1–H2_Å": 1.21, "bonded": "C to 2 Ru; H to 1 Ru; O to 1 Ru"}, "top": {"eV_against_the_top_on_the_structures_mesh": 0.0, "parting_C1–H2_Å": 1.56, "bonded": "C to 2 Ru; H to 1 Ru; O to 1 Ru"}, "after": {"eV_against_the_top_on_the_structures_mesh": -0.54, "parting_C1–H2_Å": 2.96, "bonded": "C to 2 Ru; H to 3 Ru; O to 1 Ru"}}, "at_the_top": {"bonds_to_the_slab_Å": {"C1–Ru(s)": [2.14, 2.21], "H2–Ru(s)": [1.68], "O4–Ru(s)": [2.08]}, "own_bonds_Å": {"C1–H3": 1.11, "C1–O4": 1.33}, "bader_charge_e": -0.7, "bader_charges_e": {"C1": 0.39, "H2": -0.09, "H3": 0.03, "O4": -1.04}, "work_function_eV": {"the_layer_alone": 3.84, "with_it": 3.83}, "wavenumbers_cm-1": "689i 177 197 287 366 499 613 917 1114 1203 1795 2840", "to_the_nearest_spectators_Å": ["O4–H(l) 2.26", "H3–H(l) 2.44", "O4–H(l) 2.93"], "structure_Å": "C1 0.00 0.00 1.59; H2 1.50 -0.44 1.63; H3 -0.20 -0.66 2.46; O4 -0.12 1.30 1.87; Ru(s) -1.26 -0.42 -0.08; Ru(s) 1.41 -0.44 -0.05; Ru(s) 0.06 1.94 -0.11; H(l) 2.00 1.85 2.44; H(l) -1.76 -2.54 2.51; H(l) -0.44 4.15 2.46"}}, "notes": ["Some of the clean face's values are from a cell of another width."], "doubts": ["The barrier to getting through the layer from the gas has no estimate here, and may be what limits this step.", "Some of these results are doubtful; see the notes after them."], "notes_on_the_results": {"doubts": ["In rev-vdW-DF2 2 of 4 starts of HCO* didn't stay as they were. The lowest of those became CO* + H*, 1.02 eV below the given state, which may be short-lived."]}, "run_times": ["a search for a fragment's layers with the learned potential PET-MAD (217 atoms): 6,153 s on 16 vCPUs (AMD EPYC).", "anneals by molecular dynamics, and relaxations with a learned potential, and not DFT (139 atoms): 61 s on one shared H100.", "relaxations with a learned potential, and not DFT (139 atoms): 2 s on one shared H100.", "rev-vdW-DF2 relaxation of a slab in our DFT code, 4 runs (139 atoms): 289 to 749 s each on 16 vCPUs (AMD EPYC).", "rev-vdW-DF2 single point on a slab in our DFT code, with a search for lower electronic states, 3 runs (139 to 143 atoms): 61 to 1,268 s each on 16 vCPUs (AMD EPYC, Intel Xeon).", "a search for a fragment's poses with the learned potential PET-MAD (104 atoms): 192 s on 16 vCPUs (AMD EPYC).", "a search for a step's saddles with the learned potential PET-MAD, 2 runs (104 to 143 atoms): 1,136 to 1,720 s each on 16 vCPUs (Intel Xeon).", "a search for a fragment's poses among spectators with the learned potential PET-MAD (143 atoms): 868 s on 16 vCPUs (Intel Xeon).", "rev-vdW-DF2 search for a saddle and its ends in our DFT code, with the learned potential PET-MAD choosing the steps (143 atoms): 2,165 s on 16 vCPUs (Intel Xeon).", "r²SCAN+rVV10 single point on a slab in our DFT code, with a search for lower electronic states, 2 runs (139 to 143 atoms): 380 to 630 s each on 16 vCPUs (AMD EPYC).", "optB88-vdW single point on a slab in our DFT code, with a search for lower electronic states, 2 runs (139 to 143 atoms): 117 to 374 s each on 16 vCPUs (AMD EPYC, Intel Xeon).", "RPBE single point on a slab in our DFT code, with a search for lower electronic states, 2 runs (139 to 143 atoms): 131 s each on 16 vCPUs (AMD EPYC).", "rev-vdW-DF2 force constants of an adsorbate by finite differences in our DFT code (143 atoms): 1,173 s on 16 vCPUs (Intel Xeon)."]}